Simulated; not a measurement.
{"material": "Nb₄N₅ on GaN(000-1)", "family": "contacts to nitride semiconductors", "design": {"semiconductor": "GaN", "face": "(000-1)", "contact": "Nb4N5"}, "name": "Nb₄N₅ on GaN(000-1)", "semiconductor": "GaN", "semiconductor_face": "(000-1)", "contact": "Nb4N5", "contact_structure": "relaxed from COD 1539323", "contact_space_group": "I4/m", "spin": "none, so any magnetic order is left out", "terminating_element": null, "segregated_element": null, "method": "Periodic cells of alternating semiconductor and contact, each with two interfaces and its own orientation of the contact, which takes the strain. The learned potential PET-MAD chose each cell's endings and arrangement. Our DFT code then relaxed all but the semiconductor's middle in r²SCAN (PAW, 480 eV). A barrier joins r²SCAN's Fermi level to the bulk's HSE06 band edges through the electrostatic potential in that middle, with spin–orbit coupling in the valence edge. It is the named face's, and the interface energy is the mean of that face's and the opposite one's. The interface energy is against the bulk semiconductor and the strained contact, whose strain energy is the learned potential's, at the chemical potentials given, which are in the middle of any range that is left free, and against the pure element for any added atoms. That with no reservoir has each cell at the potentials that favour it least, of those that the two crystals allow. A relaxation has settled once its forces are under 0.12 eV/Å and the next step promises under 0.03 eV, or once they are under 0.35 eV/Å and two steps have gained under 0.03 eV.", "check_against_measurements": {"summary": "This method failed its comparison with measurements on such contacts. Against published electron barriers of 13 contacts on GaN and AlN, it was 1.16 eV off (root mean square), though studies of n-type and p-type layers differ by more than that among themselves. Within one study, the difference between two contacts was 1.00 eV off, which is worse than the 0.42 eV of predicting none. AlGaN₂, BN, most compounds and interface energies are unchecked. That comparison came before the search was made to favour stoichiometric faces, and a rerun of most of its cases was still worse than predicting none. The calculated gaps of GaN and AlN are 3.15 and 5.61 eV, against a measured 3.43 (Liu et al., MRS Proceedings) and 6.02 (Physical Review B 82, 075208, 2010). So these values are this method's, and aren't known to be a real contact's.", "properties": {}}, "notes": ["with one cell, the barrier is that of the arrangement found, and another search could give a different one", "on this polar face the barrier is rough, as the potential's slope in the semiconductor's middle is followed in a straight line to the face", "every interface is clean and at 0 K; the search lets the outer 3 to 4 Å of each crystal mix, which for a reactive metal can take up most or all of the contact, as that may be only 11 Å thick", "the search is short and can miss the lowest arrangement, and the barriers have no image lowering or band bending", "the k-mesh is shifted to leave out the zone's centre, so states at a band's very edge aren't sampled; a negative barrier means that the Fermi level lies in the band, and its size is rough", "VASP supplied the band edges' small steps from the k-mesh to the true extrema, and the spin–orbit shift", "the search could add or remove outer atoms, so the element that meets the contact needn't be the one that usually ends this face"], "electron_barrier_eV": 1.64, "hole_barrier_eV": 1.51, "hse06_band_gap_eV": 3.15, "interface_energy_J_per_m2": 0.96, "interface_energy_with_no_reservoir_J_per_m2": 1.1, "values_are": "means over the cells", "cells_without_a_result": 0, "barrier_standard_error_eV": 0.27, "barrier_standard_error_is": "from the 0.27 eV by which such a contact's cells usually scatter", "chemical_potentials_against_the_elements_eV": {"Ga": -0.65, "N": -0.65, "Nb": -1.96}, "cells": [{"contact_face": "(211)", "contact_strains_percent": [4.8, 3.6], "area_angstrom2": 44.0, "formula": "Ga45N75Nb23", "electron_barrier_eV": 1.64, "hole_barrier_eV": 1.51, "interface_energy_J_per_m2": 0.96, "rough_electron_barrier_at_the_opposite_face_eV": 0.74, "k_mesh": [6, 4, 1], "largest_force_eV_per_angstrom": 0.13, "relaxation_settled": true, "thickest_mixed_layer_angstrom": 0.0, "contact_atoms": 53, "contact_atoms_over_3.6_angstrom_from_the_semiconductors": 37, "structure_from_the_learned_potential": {"lattice_angstrom": [[4.783, 2.761, 0.0], [-6.377, 5.523, 0.0], [-1.502, 0.392, 37.942]], "species": ["N", "N", "N", "N", "N", "Nb", "Nb", "Nb", "Nb", "Nb", "N", "N", "N", "N", "N", "Ga", "Ga", "Ga", "Ga", "Ga", "N", "N", "N", "N", "N", "Ga", "Ga", "Ga", "Ga", "Ga", "N", "N", "N", "N", "N", "Ga", "Ga", "Ga", "Ga", "Ga", "N", "N", "N", "N", "N", "Ga", "Ga", "Ga", "Ga", "Ga", "N", "N", "N", "N", "N", "Ga", "Ga", "Ga", "Ga", "Ga", "N", "N", "N", "N", "N", "Ga", "Ga", "Ga", "Ga", "Ga", "N", "N", "N", "N", "N", "Ga", "Ga", "Ga", "Ga", "Ga", "N", "N", "N", "N", "N", "Ga", "Ga", "Ga", "Ga", "Ga", "N", "N", "N", "N", "N", "Ga", "Ga", "Ga", "Ga", "Ga", "N", "N", "N", "N", "N", "Nb", "Nb", "N", "N", "N", "N", "N", "Nb", "Nb", "Nb", "Nb", "N", "N", "N", "N", "N", "Nb", "Nb", "Nb", "Nb", "N", "N", "N", "N", "N", "Nb", "Nb", "Nb", "Nb", "N", "N", "N", "N", "N", "Nb", "Nb", "Nb", "Nb"], "cartesian_positions_angstrom": [[0.03, 1.838, -14.896], [-4.827, 4.577, -14.885], [-3.106, 7.325, -14.856], [1.598, 4.529, -14.929], [-1.61, 4.664, -14.916], [1.561, 0.96, -13.728], [3.132, 3.713, -13.739], [0.023, 3.645, -13.721], [-1.624, 6.425, -13.518], [-3.149, 3.637, -13.729], [-1.578, 8.261, -12.626], [-3.192, 5.559, -12.614], [0.005, 5.502, -12.629], [-1.587, 2.75, -12.622], [1.576, 2.729, -12.612], [1.595, 2.756, -10.672], [-0.002, 0.002, -10.662], [-3.196, 5.518, -10.655], [0.009, 5.512, -10.665], [-1.589, 2.758, -10.673], [-3.186, 3.676, -10.057], [-1.591, 6.437, -10.055], [3.186, 3.678, -10.055], [1.59, 0.916, -10.048], [0.002, 3.676, -10.052], [-1.592, 6.439, -8.088], [-3.187, 3.678, -8.087], [3.187, 3.678, -8.088], [1.593, 0.918, -8.084], [0.0, 3.678, -8.087], [-1.594, 2.757, -7.466], [0.001, 5.519, -7.466], [-3.188, 5.519, -7.467], [-0.002, -0.004, -7.466], [1.594, 2.758, -7.464], [-3.188, 5.521, -5.504], [-1.594, 2.76, -5.504], [0.001, 5.521, -5.504], [0.0, -0.001, -5.503], [1.595, 2.76, -5.503], [-4.783, 6.441, -4.876], [-3.188, 3.68, -4.876], [-1.594, 6.441, -4.876], [3.188, 3.68, -4.876], [-0.0, 3.68, -4.876], [-4.783, 6.443, -2.917], [-3.188, 3.682, -2.917], [-1.594, 6.443, -2.917], [3.188, 3.682, -2.917], [0.0, 3.682, -2.917], [-3.188, 5.522, -2.277], [-1.594, 2.761, -2.277], [0.0, 5.522, -2.277], [0.0, 0.0, -2.277], [1.594, 2.761, -2.277], [-3.188, 5.522, -0.32], [-1.594, 2.761, -0.32], [0.0, 5.522, -0.32], [0.0, 0.0, -0.32], [1.594, 2.761, -0.32], [-4.783, 6.443, 0.32], [-3.188, 3.682, 0.32], [-1.594, 6.443, 0.32], [3.188, 3.682, 0.32], [0.0, 3.682, 0.32], [-4.783, 6.443, 2.277], [-3.188, 3.682, 2.277], [-1.594, 6.443, 2.277], [3.188, 3.682, 2.277], [0.0, 3.682, 2.277], [-3.188, 5.522, 2.917], [-1.594, 2.761, 2.917], [0.0, 5.522, 2.917], [0.0, 0.0, 2.917], [1.594, 2.761, 2.917], [-3.189, 5.528, 4.865], [-1.599, 2.755, 4.853], [-0.003, 5.536, 4.882], [0.001, 0.009, 4.867], [1.605, 2.754, 4.881], [-4.783, 6.431, 5.532], [-3.173, 3.692, 5.502], [-1.611, 6.461, 5.51], [3.199, 3.686, 5.527], [-0.007, 3.674, 5.465], [-0.04, 3.654, 7.394], [-3.137, 3.708, 7.457], [-1.65, 6.485, 7.468], [3.227, 3.701, 7.493], [-4.778, 6.398, 7.5], [-0.006, 5.526, 7.891], [1.584, 2.771, 7.992], [-1.587, 2.757, 8.177], [-3.185, 5.52, 8.186], [0.006, 0.006, 8.224], [0.007, 5.578, 9.737], [1.516, 2.829, 9.858], [-1.642, 2.749, 10.24], [-3.154, 5.496, 10.244], [-6.334, 5.502, 10.282], [-0.0, 3.776, 10.677], [-3.312, 3.6, 10.72], [-1.457, 6.347, 10.761], [1.643, 1.096, 10.782], [3.109, 3.589, 10.81], [-0.063, 5.249, 12.3], [2.143, 2.461, 12.407], [1.479, 4.371, 13.309], [0.546, 1.762, 13.434], [-1.448, 4.302, 13.42], [-4.714, 4.173, 13.483], [-3.117, 6.922, 13.474], [-4.759, 5.918, 14.483], [0.05, 3.285, 14.62], [-2.922, 3.302, 14.593], [-1.572, 6.111, 14.662], [0.147, 5.19, 15.767], [-3.178, 5.172, 15.772], [-1.477, 2.37, 15.769], [-1.497, 7.948, 15.787], [1.634, 2.36, 15.932], [1.749, 4.28, 16.925], [-0.026, 1.496, 16.996], [-2.996, 6.976, 17.04], [-4.703, 4.171, 17.056], [-4.684, 6.08, 18.157], [3.21, 3.242, 18.224], [-1.516, 6.012, 18.214], [0.179, 3.279, 18.232], [-3.138, 3.216, 18.264], [-3.121, 5.114, 19.344], [-0.076, 5.118, 19.359], [-1.381, 2.267, 19.423], [1.665, 2.256, 19.498], [1.746, 4.159, 20.57], [-1.597, 4.128, 20.59], [0.082, 1.374, 20.607], [-4.638, 4.104, 20.637], [-3.106, 6.841, 20.677], [3.296, 3.215, 21.794], [-4.825, 6.002, 21.756], [-1.399, 5.916, 21.83], [-3.095, 3.116, 21.904]]}, "structure_relaxed_in_r2scan": {"lattice_angstrom": [[4.783, 2.761, 0.0], [-6.377, 5.523, 0.0], [-1.516, 0.462, 38.015]], "species": ["N", "N", "N", "N", "N", "Nb", "Nb", "Nb", "Nb", "Nb", "N", "N", "N", "N", "N", "Ga", "Ga", "Ga", "Ga", "Ga", "N", "N", "N", "N", "N", "Ga", "Ga", "Ga", "Ga", "Ga", "N", "N", "N", "N", "N", "Ga", "Ga", "Ga", "Ga", "Ga", "N", "N", "N", "N", "N", "Ga", "Ga", "Ga", "Ga", "Ga", "N", "N", "N", "N", "N", "Ga", "Ga", "Ga", "Ga", "Ga", "N", "N", "N", "N", "N", "Ga", "Ga", "Ga", "Ga", "Ga", "N", "N", "N", "N", "N", "Ga", "Ga", "Ga", "Ga", "Ga", "N", "N", "N", "N", "N", "Ga", "Ga", "Ga", "Ga", "Ga", "N", "N", "N", "N", "N", "Ga", "Ga", "Ga", "Ga", "Ga", "N", "N", "N", "N", "N", "Nb", "Nb", "N", "N", "N", "N", "N", "Nb", "Nb", "Nb", "Nb", "N", "N", "N", "N", "N", "Nb", "Nb", "Nb", "Nb", "N", "N", "N", "N", "N", "Nb", "Nb", "Nb", "Nb", "N", "N", "N", "N", "N", "Nb", "Nb", "Nb", "Nb"], "cartesian_positions_angstrom": [[-0.035, 1.752, -14.92], [-4.834, 4.612, -14.936], [-3.132, 7.325, -14.87], [1.583, 4.419, -15.02], [-1.666, 4.74, -14.916], [1.436, 0.982, -13.79], [3.025, 3.758, -13.715], [0.037, 3.684, -13.793], [-1.696, 6.302, -13.48], [-3.179, 3.563, -13.781], [-1.594, 8.259, -12.658], [-3.213, 5.536, -12.599], [-0.016, 5.517, -12.613], [-1.594, 2.719, -12.616], [1.556, 2.728, -12.605], [1.589, 2.758, -10.677], [-0.007, 0.004, -10.705], [-3.211, 5.518, -10.652], [0.006, 5.52, -10.67], [-1.585, 2.763, -10.689], [-3.185, 3.678, -10.05], [-1.602, 6.444, -10.057], [3.187, 3.679, -10.055], [1.578, 0.92, -10.044], [0.0, 3.684, -10.046], [-1.597, 6.445, -8.097], [-3.189, 3.678, -8.091], [3.186, 3.68, -8.098], [1.585, 0.919, -8.089], [-0.004, 3.681, -8.091], [-1.596, 2.758, -7.461], [-0.003, 5.523, -7.463], [-3.191, 5.522, -7.466], [-0.006, -0.002, -7.459], [1.592, 2.761, -7.464], [-3.19, 5.522, -5.507], [-1.596, 2.759, -5.504], [-0.002, 5.522, -5.505], [-0.003, -0.001, -5.504], [1.593, 2.76, -5.506], [-4.784, 6.442, -4.874], [-3.19, 3.681, -4.875], [-1.596, 6.442, -4.874], [3.186, 3.681, -4.873], [-0.001, 3.681, -4.875], [-4.783, 6.443, -2.917], [-3.188, 3.682, -2.917], [-1.594, 6.443, -2.917], [3.188, 3.682, -2.917], [0.0, 3.682, -2.917], [-3.188, 5.522, -2.277], [-1.594, 2.761, -2.277], [0.0, 5.522, -2.277], [0.0, 0.0, -2.277], [1.594, 2.761, -2.277], [-3.188, 5.522, -0.32], [-1.594, 2.761, -0.32], [0.0, 5.522, -0.32], [0.0, 0.0, -0.32], [1.594, 2.761, -0.32], [-4.783, 6.443, 0.32], [-3.188, 3.682, 0.32], [-1.594, 6.443, 0.32], [3.188, 3.682, 0.32], [0.0, 3.682, 0.32], [-4.783, 6.443, 2.277], [-3.188, 3.682, 2.277], [-1.594, 6.443, 2.277], [3.188, 3.682, 2.277], [0.0, 3.682, 2.277], [-3.188, 5.522, 2.917], [-1.594, 2.761, 2.917], [0.0, 5.522, 2.917], [0.0, 0.0, 2.917], [1.594, 2.761, 2.917], [-3.192, 5.527, 4.87], [-1.6, 2.752, 4.857], [-0.004, 5.533, 4.888], [-0.0, 0.007, 4.871], [1.604, 2.752, 4.886], [-4.784, 6.431, 5.53], [-3.172, 3.69, 5.498], [-1.612, 6.459, 5.506], [3.198, 3.685, 5.525], [-0.008, 3.671, 5.463], [-0.042, 3.648, 7.396], [-3.138, 3.704, 7.458], [-1.651, 6.483, 7.469], [3.227, 3.697, 7.497], [-4.78, 6.397, 7.504], [-0.009, 5.524, 7.882], [1.584, 2.768, 7.989], [-1.591, 2.754, 8.173], [-3.184, 5.518, 8.184], [0.007, 0.0, 8.222], [0.014, 5.554, 9.729], [1.516, 2.824, 9.861], [-1.642, 2.744, 10.258], [-3.162, 5.486, 10.247], [-6.332, 5.502, 10.292], [-0.002, 3.776, 10.668], [-3.321, 3.59, 10.712], [-1.454, 6.336, 10.759], [1.646, 1.09, 10.784], [3.105, 3.585, 10.813], [-0.121, 5.301, 12.298], [2.13, 2.473, 12.429], [1.454, 4.399, 13.339], [0.547, 1.757, 13.404], [-1.464, 4.271, 13.369], [-4.758, 4.201, 13.459], [-3.118, 6.95, 13.494], [-4.83, 5.906, 14.488], [0.073, 3.318, 14.663], [-2.874, 3.329, 14.52], [-1.634, 6.106, 14.631], [0.086, 5.225, 15.736], [-3.217, 5.152, 15.753], [-1.463, 2.398, 15.795], [-1.484, 7.968, 15.82], [1.637, 2.368, 15.918], [1.737, 4.349, 16.86], [0.001, 1.558, 17.124], [-3.028, 7.037, 16.986], [-4.787, 4.052, 17.067], [-4.703, 6.092, 18.15], [3.149, 3.279, 18.202], [-1.572, 6.027, 18.22], [0.12, 3.346, 18.189], [-3.177, 3.236, 18.308], [-3.171, 5.264, 19.431], [-0.069, 5.033, 19.325], [-1.448, 2.364, 19.419], [1.571, 2.287, 19.538], [1.705, 4.223, 20.589], [-1.659, 4.238, 20.62], [-0.041, 1.443, 20.643], [-4.648, 4.147, 20.675], [-3.088, 6.912, 20.658], [3.16, 3.142, 21.754], [-4.887, 6.138, 21.731], [-1.321, 6.019, 21.919], [-3.125, 3.225, 22.02]]}}], "notes_on_the_results": {"notes": ["the search could add or remove atoms at the chemical potentials given, as if from a reservoir, and the interface energy includes what that gained; had the two crystals been their only source, with pure elements left over, the same cells would give 1.10 J/m², or less if those elements reacted in turn"]}, "run_times": ["structure search with the learned potential PET-MAD, 3 runs (125 to 186 atoms): 477 to 780 s each on 16 vCPUs (Intel Xeon).", "r²SCAN relaxation in our DFT code (143 atoms): 578 s on 16 vCPUs (Intel Xeon).", "r²SCAN single point in our DFT code (143 atoms): 320 s on 16 vCPUs (AMD EPYC)."]}